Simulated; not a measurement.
{"series": "Fe adatoms at steps of Pt", "what_changes": "the step", "about": "These values are gathered from the members' own records, and the series may have further members that aren't given here. A pair of members is compared in the methods that have both. The methods disagree on it if two put it in opposite orders, each by more than any stated margin, and it's otherwise too close to tell if one is within that margin. Signs are counted likewise. A percentage is null where the mean size is within the margin. Agreement between methods doesn't show that they're right.", "quantities": [{"quantity": "barrier for hopping along the step's foot, in eV", "methods_and_checks": ["Plane-wave PAW in the DFT code. Sites and paths were searched on a learned potential that was corrected to each member's first method, and were converged in every semilocal one, while any hybrid's values are single points. The steps lie only four to six rows apart, and wider terraces weren't tried. That, the slab's thinness and its k-mesh can each move a small value by a large part of itself. A barrier for hopping is the highest saddle on the lowest route that was found from the adatom's lowest site to a copy of it, less that site's energy. Against 5 measured barriers along steps, r²SCAN+rVV10's median error is 35% (0.27 eV), and against 10 measured Ehrlich–Schwoebel barriers it is 0.15 eV (120% of their mean size), with 0.68 eV the worst. PBEsol's are 39% and 136%, and RPBE's 30% and 98%. Always guessing the median measured value would err by 18% and 0.05 eV (44%), so both miss our marks. It was noticed afterwards that one measured descent probably counts from a trap at the step's brink. Counted so, r²SCAN+rVV10's median error falls to 0.10 eV (85%), which still misses. Real steps have kinks, at which descent can be easier."], "members": [{"member": "a B step (with a triangular microfacet) of Pt(111)", "note": "Its own record lists a doubt.", "PBEsol": 0.379, "r²SCAN+rVV10": 0.435, "RPBE": 0.312}, {"member": "a close-packed step of Pt(100)", "note": "Its own record lists a doubt.", "r²SCAN+rVV10": 0.815, "PBEsol": 0.863, "RPBE": 0.75}, {"member": "an A step (with a square microfacet) of Pt(111)", "note": "Its own record lists a doubt.", "PBEsol": 0.862, "r²SCAN+rVV10": 0.792, "RPBE": 0.748}], "agreement": {"margin": 0.02, "all methods": {"on_each_member's_sign": {"agree": 3, "disagree": 0}, "on_each_pair's_order": {"agree": 2, "disagree": 0, "too_close_to_tell": 1}}, "r²SCAN+rVV10 against PBEsol": {"on_each_member's_sign": {"agree": 3, "disagree": 0}, "on_each_pair's_order": {"agree": 2, "disagree": 0, "too_close_to_tell": 1}, "mean_difference": -0.0207, "mean_absolute_difference_as_percent_of_the_mean_size": 8.3, "mean_absolute_difference_in_changes_between_members_as_percent_of_their_mean_size": 26.0}, "RPBE against PBEsol": {"on_each_member's_sign": {"agree": 3, "disagree": 0}, "on_each_pair's_order": {"agree": 2, "disagree": 0, "too_close_to_tell": 1}, "mean_difference": -0.098, "mean_absolute_difference_as_percent_of_the_mean_size": 14.0, "mean_absolute_difference_in_changes_between_members_as_percent_of_their_mean_size": 9.7}}}, {"quantity": "Ehrlich–Schwoebel barrier, by a hop, in eV", "methods_and_checks": ["Plane-wave PAW in the DFT code. Sites and paths were searched on a learned potential that was corrected to each member's first method, and were converged in every semilocal one, while any hybrid's values are single points. The steps lie only four to six rows apart, and wider terraces weren't tried. That, the slab's thinness and its k-mesh can each move a small value by a large part of itself. An Ehrlich–Schwoebel barrier is the descent's saddle less that of the terrace's hop. Against 5 measured barriers along steps, r²SCAN+rVV10's median error is 35% (0.27 eV), and against 10 measured Ehrlich–Schwoebel barriers it is 0.15 eV (120% of their mean size), with 0.68 eV the worst. PBEsol's are 39% and 136%, and RPBE's 30% and 98%. Always guessing the median measured value would err by 18% and 0.05 eV (44%), so both miss our marks. It was noticed afterwards that one measured descent probably counts from a trap at the step's brink. Counted so, r²SCAN+rVV10's median error falls to 0.10 eV (85%), which still misses. Real steps have kinks, at which descent can be easier."], "members": [{"member": "a B step (with a triangular microfacet) of Pt(111)", "note": "Its own record lists a doubt.", "PBEsol": 0.366, "r²SCAN+rVV10": 0.507, "RPBE": 0.345}, {"member": "a close-packed step of Pt(100)", "note": "Its own record lists a doubt.", "r²SCAN+rVV10": 0.209, "PBEsol": 0.193, "RPBE": 0.128}, {"member": "an A step (with a square microfacet) of Pt(111)", "note": "Its own record lists a doubt.", "PBEsol": 0.242, "r²SCAN+rVV10": 0.347, "RPBE": 0.211}], "agreement": {"margin": 0.02, "all methods": {"on_each_member's_sign": {"agree": 3, "disagree": 0}, "on_each_pair's_order": {"agree": 3, "disagree": 0}}, "r²SCAN+rVV10 against PBEsol": {"on_each_member's_sign": {"agree": 3, "disagree": 0}, "on_each_pair's_order": {"agree": 3, "disagree": 0}, "mean_difference": 0.0873, "mean_absolute_difference_as_percent_of_the_mean_size": 32.7, "mean_absolute_difference_in_changes_between_members_as_percent_of_their_mean_size": 72.3}, "RPBE against PBEsol": {"on_each_member's_sign": {"agree": 3, "disagree": 0}, "on_each_pair's_order": {"agree": 3, "disagree": 0}, "mean_difference": -0.039, "mean_absolute_difference_as_percent_of_the_mean_size": 14.6, "mean_absolute_difference_in_changes_between_members_as_percent_of_their_mean_size": 25.4}}}, {"quantity": "Ehrlich–Schwoebel barrier, by exchange, in eV", "methods_and_checks": ["Plane-wave PAW in the DFT code. Sites and paths were searched on a learned potential that was corrected to each member's first method, and were converged in every semilocal one, while any hybrid's values are single points. The steps lie only four to six rows apart, and wider terraces weren't tried. That, the slab's thinness and its k-mesh can each move a small value by a large part of itself. An Ehrlich–Schwoebel barrier is the descent's saddle less that of the terrace's hop. Against 5 measured barriers along steps, r²SCAN+rVV10's median error is 35% (0.27 eV), and against 10 measured Ehrlich–Schwoebel barriers it is 0.15 eV (120% of their mean size), with 0.68 eV the worst. PBEsol's are 39% and 136%, and RPBE's 30% and 98%. Always guessing the median measured value would err by 18% and 0.05 eV (44%), so both miss our marks. It was noticed afterwards that one measured descent probably counts from a trap at the step's brink. Counted so, r²SCAN+rVV10's median error falls to 0.10 eV (85%), which still misses. Real steps have kinks, at which descent can be easier."], "members": [{"member": "a B step (with a triangular microfacet) of Pt(111)", "note": "Its own record lists a doubt.", "PBEsol": 0.251, "r²SCAN+rVV10": 0.233, "RPBE": 0.247}, {"member": "a close-packed step of Pt(100)", "note": "Its own record lists a doubt.", "r²SCAN+rVV10": -0.347, "PBEsol": -0.236, "RPBE": -0.368}, {"member": "an A step (with a square microfacet) of Pt(111)", "note": "Its own record lists a doubt.", "PBEsol": 0.048, "r²SCAN+rVV10": 0.099, "RPBE": 0.008}], "agreement": {"margin": 0.02, "all methods": {"on_each_member's_sign": {"agree": 2, "disagree": 0, "too_close_to_tell": 1}, "on_each_pair's_order": {"agree": 3, "disagree": 0}}, "r²SCAN+rVV10 against PBEsol": {"on_each_member's_sign": {"agree": 3, "disagree": 0}, "on_each_pair's_order": {"agree": 3, "disagree": 0}, "mean_difference": -0.026, "mean_absolute_difference_as_percent_of_the_mean_size": 33.6, "mean_absolute_difference_in_changes_between_members_as_percent_of_their_mean_size": 33.3}, "RPBE against PBEsol": {"on_each_member's_sign": {"agree": 2, "disagree": 0, "too_close_to_tell": 1}, "on_each_pair's_order": {"agree": 3, "disagree": 0}, "mean_difference": -0.0587, "mean_absolute_difference_as_percent_of_the_mean_size": 32.9, "mean_absolute_difference_in_changes_between_members_as_percent_of_their_mean_size": 26.3}}}, {"quantity": "energy at the step's foot, from the terrace, in eV", "methods_and_checks": ["Plane-wave PAW in the DFT code. Sites and paths were searched on a learned potential that was corrected to each member's first method, and were converged in every semilocal one, while any hybrid's values are single points. The steps lie only four to six rows apart, and wider terraces weren't tried. That, the slab's thinness and its k-mesh can each move a small value by a large part of itself. It is negative where the step's foot binds the adatom more strongly than the terrace does. It wasn't checked against measurements."], "members": [{"member": "a B step (with a triangular microfacet) of Pt(111)", "note": "Its own record lists a doubt.", "PBEsol": -0.784, "r²SCAN+rVV10": -0.797, "RPBE": -0.602}, {"member": "a close-packed step of Pt(100)", "note": "Its own record lists a doubt.", "r²SCAN+rVV10": -0.192, "PBEsol": -0.192, "RPBE": -0.143}, {"member": "an A step (with a square microfacet) of Pt(111)", "note": "Its own record lists a doubt.", "PBEsol": -1.097, "r²SCAN+rVV10": -1.08, "RPBE": -0.899}], "agreement": {"margin": 0.02, "all methods": {"on_each_member's_sign": {"agree": 3, "disagree": 0}, "on_each_pair's_order": {"agree": 3, "disagree": 0}}, "r²SCAN+rVV10 against PBEsol": {"on_each_member's_sign": {"agree": 3, "disagree": 0}, "on_each_pair's_order": {"agree": 3, "disagree": 0}, "mean_difference": 0.00133, "mean_absolute_difference_as_percent_of_the_mean_size": 1.4, "mean_absolute_difference_in_changes_between_members_as_percent_of_their_mean_size": 3.3}, "RPBE against PBEsol": {"on_each_member's_sign": {"agree": 3, "disagree": 0}, "on_each_pair's_order": {"agree": 3, "disagree": 0}, "mean_difference": 0.143, "mean_absolute_difference_as_percent_of_the_mean_size": 20.7, "mean_absolute_difference_in_changes_between_members_as_percent_of_their_mean_size": 16.5}}}, {"quantity": "adsorption energy at the step's foot, in eV", "methods_and_checks": ["Plane-wave PAW in the DFT code. Sites and paths were searched on a learned potential that was corrected to each member's first method, and were converged in every semilocal one, while any hybrid's values are single points. The steps lie only four to six rows apart, and wider terraces weren't tried. That, the slab's thinness and its k-mesh can each move a small value by a large part of itself. An adsorption energy is from the clean slab and the free atom, and is negative where the atom binds. Against 26 measured adsorption energies of metal atoms, nearly all on metals, r²SCAN+rVV10's median error is 26% (0.53 eV; always guessing the measured median gives 15%), and it binds too strongly in 21. That misses our mark of 10%."], "members": [{"member": "a B step (with a triangular microfacet) of Pt(111)", "note": "Its own record lists a doubt.", "PBEsol": -5.606, "r²SCAN+rVV10": -5.364, "RPBE": -4.365}, {"member": "a close-packed step of Pt(100)", "note": "Its own record lists a doubt.", "r²SCAN+rVV10": -5.705, "PBEsol": -5.971, "RPBE": -4.723}, {"member": "an A step (with a square microfacet) of Pt(111)", "note": "Its own record lists a doubt.", "PBEsol": -5.918, "r²SCAN+rVV10": -5.618, "RPBE": -4.668}], "agreement": {"margin": 0.02, "all methods": {"on_each_member's_sign": {"agree": 3, "disagree": 0}, "on_each_pair's_order": {"agree": 3, "disagree": 0}}, "r²SCAN+rVV10 against PBEsol": {"on_each_member's_sign": {"agree": 3, "disagree": 0}, "on_each_pair's_order": {"agree": 3, "disagree": 0}, "mean_difference": 0.269, "mean_absolute_difference_as_percent_of_the_mean_size": 4.6, "mean_absolute_difference_in_changes_between_members_as_percent_of_their_mean_size": 15.9}, "RPBE against PBEsol": {"on_each_member's_sign": {"agree": 3, "disagree": 0}, "on_each_pair's_order": {"agree": 3, "disagree": 0}, "mean_difference": 1.25, "mean_absolute_difference_as_percent_of_the_mean_size": 21.4, "mean_absolute_difference_in_changes_between_members_as_percent_of_their_mean_size": 2.5}}}]}